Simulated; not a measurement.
{"formula": "TiRh6Ga", "space_group": "P4/mmm", "property": "orbital make-up of the electronic states", "method": {"name": "r²SCAN, with Löwdin's projections of the states", "program": "our DFT code", "known_error": "In our tests on 61 crystals, our DFT code and VASP agreed within 0.05 eV on a centre and 1 point on a share nine times in ten, but another choice of orbitals often changes a share by 10 to 60% of itself, and typically moves a centre by 0.1 eV, or by 0.3 for an early metal's d and 0.7 for a metal's p."}, "notes": ["Our DFT code projects the states on free atoms' orbitals, made orthogonal by Löwdin's method, and our own script averages over energy, so counts and shares are approximate.", "A shell's centre is the mean energy of the middle 80% of its filled states, over all its element's atoms, and its marks are the means around their 10% and 90% points. Its count includes its share of the bonds, so a formally empty shell has one too.", "Energies are from the Fermi level, and states are counted down to −12 eV, or −17 for Ti 3d, Ga 4s and Ga 4p. A shell may have gaps between its marks, so its centre is a mean and needn't be a level. Weight in a distant band can pull a mark far out, and the centre too.", "Densities of states are of both spins, and are converged to about 5%, except beside narrow peaks and in dips. Those at the Fermi level are averaged over about 0.1 eV, so beside a steep edge they take in its tail.", "The rest of the states lies in shells that aren't named, such as most elements' outer s, or in no orbital, as between the atoms. Most metals' empty p shells aren't projected on, so their neighbours' counts and shares take in part of that weight."], "values": {"filled_shells": {"Ti 3d": {"electrons_per_atom": 2.7, "centre_eV": -2.32, "lower_mark_eV": -4.8, "upper_mark_eV": -0.5}, "Rh 4d": {"electrons_per_atom": 8.2, "centre_eV": -2.72, "lower_mark_eV": -4.9, "upper_mark_eV": -0.6}, "Ga 4s": {"electrons_per_atom": 1.2, "centre_eV": -7.08, "lower_mark_eV": -8.7, "upper_mark_eV": -0.9}, "Ga 4p": {"electrons_per_atom": 2.2, "centre_eV": -3.97, "lower_mark_eV": -5.8, "upper_mark_eV": -1.2}}, "states_at_the_fermi_level_per_eV_per_atom": 0.76, "mean_states_per_eV_per_atom_in_ranges_from_the_fermi_level": {"−1.5 to 0 eV": 1.38, "−0.3 to 0 eV": 0.93, "0 to 0.3 eV": 0.6, "0 to 1.5 eV": 0.59}, "shares_at_the_fermi_level_percent": {"Rh 4d": 79, "Ti 3d": 7, "Ga 4s": 3, "Ga 4p": 1, "the rest": 10}, "states_at_the_fermi_level_per_eV_per_atom_of_its_element": {"Ti 3d": 0.44, "Rh 4d": 0.8, "Ga 4s": 0.2, "Ga 4p": 0.088}}, "structure": {"cell": {"a": 5.396, "c": 3.808}, "sites": [["Ti", "1a", 0, 0, 0], ["Rh", "2f", 0, 0.5, 0], ["Rh", "4k", 0.2512, 0.2512, 0.5], ["Ga", "1c", 0.5, 0.5, 0]], "relaxed_in": "r²SCAN", "starting_structure": "a calculated one from the Alexandria database"}, "ground_state": {"method": "r²SCAN", "program": "our DFT code", "energy_above_hull_meV_per_atom": 21, "magnetic_order": "none"}, "notes_on_the_results": {"notes": ["Within 1.5 eV of the Fermi level the density of states, per eV and atom and averaged over about 0.1 eV, is highest (1.77) at −0.85 eV. It stays above half of that from −2.08 to −0.12 eV, which reaches beyond those 1.5 eV. Within 1.5 eV of the Fermi level it is lowest (0.24) at +1.45 eV."]}, "run_times": {"this_property": ["Our DFT code, r²SCAN single point with density of states (8 atoms, 441 k-points, 2,448-point k-mesh for the density of states): 43 s on 4 vCPUs (AMD EPYC)."]}}